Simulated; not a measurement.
{"formula": "Ta2RhPt6", "space_group": "C2/m", "property": "relaxed structure and formation energy", "method": {"name": "r²SCAN", "program": "our DFT code", "known_error": "On alloys and other crystals with few anions or none in our tests, it missed measured formation enthalpies by 0.05 eV per atom and volumes by 1.5% on average. Its competing phases and elements may have used any of our builds. Put on one zero, their energies agreed within 0.13 meV per atom in nine of ten, but about one magnetic run in fifty ended in another state."}, "notes": ["A learned potential took the relaxation's first steps, and DFT finished it. No distortion of lower symmetry was looked for, except any that an order of spins or orbitals brings, so the crystal may be unstable against one.", "The values with spin–orbit coupling rest on a further run, with no atom moved. All the others leave it out. In our tests on six compounds, our DFT code and VASP differed by 0.01 eV per atom on average in the coupling's effect on the formation energy.", "The hull is built from a list of measured and predicted phases of these elements, in the same method. Most of those were relaxed by a learned potential and then loosely by DFT, which in a few left the potential's cell as it was.", "In our tests the cohesive energies of 22 transition metals missed by 0.4 eV per atom on average, and a compound carries its elements' errors in proportion.", "The states at the Fermi level are averaged over about 0.1 eV.", "A label such as Pt1 counts that element's sites, in the structure's order.", "The formation energy is relative to bcc Ta, fcc Rh and fcc Pt.", "Our list of phases has no other structure of this formula, so none was compared."], "structure": {"cell": {"a": 11.986, "b": 3.886, "c": 6.295, "beta": 108.31}, "sites": [["Ta", "4i", 0.4411, 0, 0.6801], ["Rh", "2a", 0, 0, 0], ["Pt", "4i", 0.1019, 0, 0.6662], ["Pt", "4i", 0.2182, 0, 0.3384], ["Pt", "4i", 0.3356, 0, 0.9958]], "relaxed_in": "r²SCAN", "before_relaxation": {"source": "a calculated one from the Alexandria database", "space_group": "C2/m", "cell": {"a": 12.079, "b": 3.92, "c": 6.336, "beta": 108.39}, "sites": [["Ta", "4i", 0.4411, 0, 0.6798], ["Rh", "2a", 0, 0, 0], ["Pt", "4i", 0.1022, 0, 0.6657], ["Pt", "4i", 0.2181, 0, 0.3384], ["Pt", "4i", 0.3355, 0, 0.996]]}}, "values": {"formation_energy_eV_per_atom": -0.661, "energy_above_hull_meV_per_atom": 35, "cohesive_energy_eV_per_atom": 6.82, "band_gap_eV": 0.0, "states_at_fermi_level_per_eV_per_atom": 0.47, "unenhanced_sommerfeld_coefficient_mJ_per_K2_per_mol_of_atoms": 1.11, "density_g_per_cm3": 19.51, "volume_Å3_per_atom": 15.47, "magnetic_order": "none", "formation_energy_with_spin_orbit_eV_per_atom": -0.646, "band_gap_with_spin_orbit_eV": 0.0, "states_at_fermi_level_with_spin_orbit_per_eV_per_atom": 0.5, "dimensions_of_bonding": 3, "is_polar": false, "nearest_neighbours_Å": {"Pt–Pt": 2.67, "Ta–Pt": 2.67, "Ta–Rh": 2.73}, "neighbours": {"Ta": "9 Pt at 2.67 to 2.86 Å, 2 Rh at 2.73 Å and 1 Ta at 3.02 Å [cuboctahedron]", "Rh": "4 Ta at 2.73 Å and 8 Pt (2 at 2.74, 4 at 2.76 and 2 at 2.81 Å) [cuboctahedron]", "Pt1": "7 Pt at 2.67 to 2.92 Å, 1 Rh at 2.74 Å and 4 Ta (2 at 2.76 and 2 at 2.84 Å) [cuboctahedron]", "Pt2": "3 Ta (2 at 2.70 and 1 at 2.86 Å), 8 Pt at 2.74 to 2.92 Å and 1 Rh at 2.81 Å [cuboctahedron]", "Pt3": "2 Ta at 2.67 and 2.81 Å, 2 Rh at 2.76 Å and 8 Pt at 2.79 to 2.92 Å [cuboctahedron]"}, "shortest_distances_of_other_pairs_Å": {"Rh–Rh": 3.89}, "lowest_mixture_of_other_formulas": [{"formula": "TaRhPt2", "space_group": "Cmcm", "share_of_atoms": 0.444, "formation_energy_eV_per_atom": -0.75, "structure_is_from": "our own calculations"}, {"formula": "TaPt3", "space_group": "P2_1/m", "share_of_atoms": 0.356, "formation_energy_eV_per_atom": -0.769, "structure_is_from": "the Materials Project"}, {"formula": "TaPt8", "space_group": "I4/mmm", "share_of_atoms": 0.2, "formation_energy_eV_per_atom": -0.445, "structure_is_by_analogy": true}], "energy_above_that_mixture_meV_per_atom": 35}, "notes_on_the_results": {"notes": ["No lower state came from starting with parallel or opposed spins."]}, "run_times": {"relaxation_and_ground_state": ["The learned potential PET-MAD, first guess at the structure, which DFT may not use (9 atoms): 10 s on 4 vCPUs (AMD EPYC).", "Our DFT code, r²SCAN single point, 9 runs (9 atoms): from 10 s (72 k-points, spin-polarised) to 23 s (225 k-points, spin-polarised, light settings) on 4 vCPUs (AMD EPYC), summing to 2.2 min.", "Our DFT code, r²SCAN single point, 5 runs: from 11 s (18 atoms, 120 k-points, spin-polarised, light settings) to 32 s (18 atoms, 144 k-points, spin-polarised, light settings) on 16 vCPUs (AMD EPYC), summing to 1.8 min.", "Our DFT code, r²SCAN relaxation (9 atoms, 270 k-points, 6 steps): 13 s on 16 vCPUs (AMD EPYC).", "Our DFT code, r²SCAN single point with band energies (9 atoms, 360 k-points, bands at 463 k-points): 21 s on 16 vCPUs (AMD EPYC).", "Our DFT code, r²SCAN single point with density of states (9 atoms, 128 k-points, 1,024-point k-mesh for the density of states): 10 s on 16 vCPUs (Intel Xeon).", "Our DFT code, r²SCAN+SOC single point with density of states (9 atoms, 128 k-points, 1,024-point k-mesh for the density of states): 45 s on 16 vCPUs (AMD EPYC).", "Together these used 61 vCPU-minutes."]}}